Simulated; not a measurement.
{"formula": "Mn2FeGe", "space_group": "P4/mmm", "property": "optical response and colour of a metal", "method": {"name": "r²SCAN", "program": "dft", "known_error": "In our tests on 21 metals, its reflectance near 633 nm missed the measured one by 4 percentage points in the median, but by 19 to 28 in copper, TiN and AuAl₂, and in an earlier test by 38 in VN."}, "notes": ["The spectrum is that of independent particles, without local fields or spin–orbit coupling. The free electrons' damping isn't calculated, but taken as 0.1 eV. The transitions between bands are smeared by 0.1 eV, and their lifetimes, which would smooth peaks and dips, are left out.", "A reflectance is a flat surface's at normal incidence, and the colour is that of its mirror reflection in daylight. They and ε are means over polarisations. The film is free-standing and has that mean ε, and the sunlight is AM1.5G. The sphere is far smaller than the wavelength, and a value for a range is a mean over photon energy.", "These are the figures of the magnetic order that is given, and can change much with that order. The plasma energy and colour can be far off if the moments are false. Its magnetic order, with its orbitals, has less symmetry than the structure, and so adds to any difference between polarisations. Domains, or warmth, would average that part out.", "The lowest plasmon is taken as the first energy at which ε₁ rises through zero with an ε₂ under 2, or under 5 if that zero is sharp. The strongest peak of energy loss can lie far higher. Over 8 eV ε₁ often grazes zero, so the plasmon can be many eV wide, and another zero could have counted. Its energy hasn't been tested against measurement.", "The remaining notes are on the crystal's structure and ground state.", "r²SCAN puts the magnetic metals Cr, Fe and Co too low in energy beside many of their compounds, so one that has been made can seem unstable, most of all where that element is among its competing phases.", "r²SCAN can give a metal moments that are too large, or that the real one lacks, and can choose the wrong order.", "r²SCAN's large moments on Mn made several metals' volumes over 5% too large in our tests."], "caution": "The crystal's structure or ground state is in some doubt; see the notes after the results.", "values": {"unscreened_plasma_energy_of_free_electrons_eV": 2.68, "polarisation_of_plasmon_and_onset": "along c", "lowest_plasmon_eV": 17.89, "interband_onset_eV": null, "reflectance_percent": {"450 nm": 51, "550 nm": 57, "633 nm": 57, "650 nm": 57}, "permittivity_at_633_nm": {"ε1": 1.9, "ε2": 27}, "interband_ε2": {"0.5 eV": 38, "0.75 eV": 49, "1 eV": 43, "1.25 eV": 39, "1.5 eV": 31, "2 eV": 26, "3 eV": 15, "5 eV": 9.5}, "colour_CIELAB": {"L*": 80, "a*": -2, "b*": 5, "C*": 5}, "sunlight_absorbed_by_an_opaque_piece_percent": 42, "daylight_through_a_10_nm_film_percent": 19, "width_of_hyperbolic_range_eV": null, "absorption_of_a_small_sphere_in_water_um2_per_um3": {"400 to 700 nm": 14, "700 to 1350 nm": 4.0}, "mean_interband_ε2_from_800_to_2500_nm": 41}, "structure": {"cell": {"a": 3.826, "c": 3.589}, "sites": [["Mn", "2e", 0, 0.5, 0.5], ["Fe", "1a", 0, 0, 0], ["Ge", "1c", 0.5, 0.5, 0]], "relaxed_in": "r²SCAN", "starting_structure": "a calculated one from the Alexandria database"}, "ground_state": {"method": "r²SCAN", "program": "dft", "energy_above_hull_meV_per_atom": 28, "magnetic_order": "antiferromagnetic"}, "notes_on_the_results": {"notes": ["The free electrons' plasma energy is 2.68 eV (2.6 across c and 2.8 along c). The plasmon is given for light polarised along c, where the crystal conducts best. That polarisation's ε₁ first rises through zero at 0.32 eV, but with an ε₂ of 55 that is too damped to count as a plasmon. The lowest zero that is sharp, or has little loss, is the plasmon at 17.89 eV.", "Up to 8 eV, the mean ε₂ of the transitions between bands has a local peak of 49 at 0.8 eV. For light polarised along c, the ε₂ of the transitions between bands is already over 1 at 0.3 eV, the lowest energy that is looked at, so no onset is given. A clear window, in which it stays under 1 just above the plasmon, is looked for only where the plasmon lies under 5 eV.", "The absorption of a small sphere of it in water has no strong, clear peak between 0.5 and 5 eV, but rises to 55 μm² per μm³ by 5 eV. The sphere's plasmon needs ε₁ near −3.5 and a small ε₂.", "From 3.18 eV to 4.09 eV, ε₁ is negative for one polarisation and positive for another, and that is the widest of several such stretches. But to count as hyperbolic it has to be larger in size than ε₂ in both, and no such range is 0.05 eV wide. Within that stretch it comes nearest at 3.88 eV, where ε is 0.88 + 12i across c and −0.41 + 11i along c.", "The order of its spins splits polarisations that the structure makes alike, so its contrast between polarisations and any hyperbolic range may owe something to that order, and aren't given as values.", "The remaining notes are on the crystal's structure and ground state.", "In its magnetic order, a distortion strains the crystal by up to 1.4% and shifts atoms by up to 0.06 Å, which is averaged out in the structure that is given."]}, "run_times": {"this_property": ["r²SCAN single point with independent-particle optics (8 atoms, 880 k-points, 64 empty bands, spin-polarised): 35 min on 16 vCPUs (AMD EPYC)."]}}